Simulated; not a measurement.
{"fragment": "IrF6", "formula": "IrF6", "covered_by": "Cl*, 12 in the cell, or 7.6 a nm²", "face": "IrSi(011)", "about": "Part of a network of reactions for the thermal atomic layer deposition of IrSi on itself. The slab was cut from the crystal at rev-vdW-DF2's lattice (a = 5.556, b = 3.295, c = 6.265 Å), and is 7.4 Å thick, with its lowest 50% of atoms held and Si outermost. In rev-vdW-DF2 it had the lowest surface energy, by only 1 to 3%, of 38 endings of 9 low-index faces that aren't polar, each in its smallest cell, at chemical potentials midway between those of the film's equilibria with its two neighbouring solids. In rev-vdW-DF2's tests of this slab with Cl, CO and an adatom, a finer k-mesh than the energies' moved an energy of adsorption by up to 0.03 eV (1.6%), and more held layers by 0.07 eV (4.1%), where the percentages are of those energies' mean size.", "method": "Plane-wave PAW DFT in our DFT code. rev-vdW-DF2 made the structures and vibrations, from starts that learned potentials proposed, and r²SCAN+rVV10, optB88-vdW and RPBE are single points on those structures. optB88-vdW is close kin to rev-vdW-DF2, so their agreement shows little. RPBE has no dispersion, so it binds large fragments too weakly, to the slab and to each other. A star marks what is adsorbed. Energies are electronic, with no zero-point energy unless they say so. PET-MAD ran with D3 dispersion. The slab is Ir48Si48, with its lowest 48 atoms held, in a cell of 1.57 nm² by 25 Å, with a dipole correction. Its k-mesh is 2×2 shifted for structures and 2×2 shifted for energies, which are extrapolated from a Gaussian smearing of 0.2 eV. Each energy had a search for lower electronic states. rev-vdW-DF2's also tested for a magnet, and the other methods have spin only where it found one. In a bond or a structure the slab's atoms are marked (s) and the layer's (l), and z is from the slab's highest atom under the layer alone. Atoms count as bonded within 1.22 times the sum of their covalent radii plus 0.1 Å, and hollows of different stacking aren't told apart. Wavenumbers are with the slab held still, so by the reduced mass the stretch of a bond to one of its atoms is too low, by up to about half where that atom is much the lighter. The layer is held still too, so the stretch of a heavy atom's bond to one of its light atoms can be several times too low. The layer's copies are spectators, and whatever the equation names is added to them. Every structure has that same count, which stay whole on the slab but are arranged anew, and its energy is taken against the layer alone, as its own search arranged it, which needn't be the lowest way. What is added can squeeze the spectators into the rest of a small cell, which can cost more than on a wide face at this coverage. Only a metal atom that is added, bare or in a complex, may bond to spectators, and not if one of its ligands is their like. Any other bond to one counts as another species, and so as another step. Whether such a layer would form, or last at a process's temperature, isn't tested here.", "the_layer_alone_in_rev-vdW-DF2": {"copies_by_their_bonds": {"Cl to 1 Si": 8, "Cl to 2 Ir": 4}}, "known_errors": ["Against 9 binding energies of H, O and small molecules on Ru, Rh and Ir, derived from measurements, the mean absolute error was 0.33 eV (29% of the mean size) in rev-vdW-DF2, 0.49 (43%) in r²SCAN+rVV10, 0.33 (29%) in optB88-vdW and 0.29 (25%) in RPBE. In rev-vdW-DF2, all of them were too strong. RPBE's error is mostly that of NH₃ and two alkanes, which it binds too weakly or not at all. In rev-vdW-DF2, 7 differences between them of over 0.2 eV (0.61 on average) were 25% off, and 100% had the right sign. So rev-vdW-DF2 missed our pass mark (0.2 eV and 25%, with differences under 50% off and 85% right in sign). Trends between faces are barely tested. No measured case had a halogen, a precursor or a large ligand, or was on Mo or a compound.", "In all 26 whole reactions that were checked against tabulated enthalpies (of metal halides, carbonyls and RuO₄), all four methods put the way from the gaseous precursor to the film too far uphill, by a mean 1.6 to 1.9 eV a molecule (47% to 57% of the mean size). Their spread doesn't show this error, and how it's shared among the steps is unknown.", "That check is of clean faces. Among spectators only two values were checked, water's binding among O on Ru and CO's barrier to burning among O on Rh (with 0.44 of a layer, against the measured 0.5), and the mean absolute error was 0.18 eV (20% of the mean size) in rev-vdW-DF2, 0.33 (37%) in r²SCAN+rVV10, 0.18 (21%) in optB88-vdW and 0.27 (30%) in RPBE. These are too few for a pass.", "A lower arrangement may exist. A fragment that is no step's reactant has seldom had such a start.", "Of 161 random states and tops on covered faces, a search twice as long from another seed found one lower by over 0.1 eV for 29 (18%), by 1.12 eV at most, and only a higher one for 25. It found one for 1 of the 2 that had none.", "In 14 random cases with no spin in the narrower cells, VASP's r²SCAN+rVV10 gave the saddles' heights over their two ends within 0.008 eV of this program's on average (1.0% of their mean size), and 0.04 eV at worst."], "search": "The learned potential PET-MAD relaxed 56 starts, and then 32 changes to the lowest. The starts brought the free molecule down onto the layer or into a hole in it, or took its poses from the clean face, so a lower form may lie behind a barrier. Another learned potential relaxed the lowest again. DFT relaxed 5 of the proposed structures.", "reaction": "IrF6(g) → IrF6*", "its_energy_eV": {"covered": {"rev-vdW-DF2": -2.38, "r²SCAN+rVV10": -2.74, "optB88-vdW": -2.6, "RPBE": -0.38, "range": "2.36 eV, 117% of their mean size (0.36 eV without RPBE)", "signs": "agree"}, "clean": {"rev-vdW-DF2": -4.36, "r²SCAN+rVV10": -4.87, "optB88-vdW": -4.59, "RPBE": -3.42}}, "rise_from_the_clean_face_eV": {"rev-vdW-DF2": 1.98, "r²SCAN+rVV10": 2.13, "optB88-vdW": 2.0, "RPBE": 3.04, "range": "1.06 eV, 46% of their mean size (0.15 eV without RPBE)", "signs": "agree"}, "in_rev-vdW-DF2": {"bonded": "F to 1 Si (×2); F to 1 Ir", "bonded_on_the_clean_face": "F to 1 Si (×2)", "bonds_to_the_slab_Å": {"F2–Si(s)": [1.69], "F4–Si(s)": [1.69], "F6–Ir(s)": [2.36]}, "own_bonds_Å": {"Ir1–F2": 2.18, "Ir1–F3": 1.89, "Ir1–F4": 2.2, "Ir1–F5": 1.89, "Ir1–F6": 1.97, "Ir1–F7": 1.88}, "bader_charge_e": -1.76, "bader_charges_e": {"Ir1": 1.95, "F2": -0.8, "F3": -0.49, "F4": -0.8, "F5": -0.51, "F6": -0.6, "F7": -0.49}, "work_function_eV": {"the_layer_alone": 5.96, "with_it": 6.69}, "moment_of_the_cell_μB": 0.94, "to_the_nearest_spectators_Å": ["F2–Cl(l) 2.91", "F4–Cl(l) 2.94", "F6–Cl(l) 3.04"], "structure_Å": "Ir1 0.00 0.00 2.68; F2 -1.75 -0.68 1.57; F3 -0.32 -1.61 3.60; F4 0.46 1.88 1.62; F5 -1.10 1.02 3.83; F6 1.03 -1.02 1.33; F7 1.57 0.46 3.60; Si(s) -1.81 -0.70 -0.12; Si(s) 0.61 1.97 -0.06; Ir(s) 0.47 -0.29 -0.84; Cl(l) -2.82 1.98 1.09; Cl(l) 3.34 2.08 1.09; Cl(l) 2.62 -3.51 2.03"}, "doubts": ["Some of these results are doubtful; see the notes after them."], "notes_on_the_results": {"doubts": ["On PET-MAD 21 of 112 starts of IrF6* on the clean face broke up, so it may split as it lands. Its state is only the lowest that stayed whole."]}, "run_times": ["a search for a fragment's layers with the learned potential PET-MAD (120 atoms): 4,595 s on 16 vCPUs (AMD EPYC).", "anneals by molecular dynamics, and relaxations with a learned potential, and not DFT (108 atoms): 112 s on one shared H100.", "relaxations with a learned potential, and not DFT, 2 runs (108 to 115 atoms): 1 s each on one shared H100.", "rev-vdW-DF2 relaxation of a slab in our DFT code, 9 runs (108 to 115 atoms): 113 to 1,547 s each on 16 vCPUs (AMD EPYC, Intel Xeon).", "rev-vdW-DF2 single point on a slab in our DFT code, with a search for lower electronic states, 4 runs (108 to 115 atoms): 77 to 425 s each on 16 vCPUs (AMD EPYC, Intel Xeon).", "a search for a fragment's poses with the learned potential PET-MAD (103 atoms): 620 s on 16 vCPUs (AMD EPYC).", "a search for a fragment's poses among spectators with the learned potential PET-MAD (115 atoms): 293 s on 16 vCPUs (AMD EPYC).", "r²SCAN+rVV10 single point on a slab in our DFT code, with a search for lower electronic states, 2 runs (108 to 115 atoms): 238 to 853 s each on 16 vCPUs (AMD EPYC, Intel Xeon).", "optB88-vdW single point on a slab in our DFT code, with a search for lower electronic states, 2 runs (108 to 115 atoms): 85 to 921 s each on 16 vCPUs (Intel Xeon).", "RPBE single point on a slab in our DFT code, with a search for lower electronic states, 2 runs (108 to 115 atoms): 28 to 872 s each on 16 vCPUs (AMD EPYC, Intel Xeon).", "rev-vdW-DF2 force constants of an adsorbate by finite differences in our DFT code, 2 runs (115 atoms): 1,114 to 1,690 s each on 16 vCPUs (Intel Xeon)."]}